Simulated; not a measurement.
{"formula": "Ag3Sc3TiS8", "space_group": "R-3m", "property": "spin–orbit splittings at the band edges", "method": {"name": "r²SCAN with spin–orbit coupling", "program": "dft", "known_error": "In our tests on 11 semiconductors with no atom heavier than tellurium, r²SCAN's split-off energies were typically 5% under the measured ones (in Carrier and Wei, arXiv:cond-mat/0403409), while its gaps are usually too narrow, and its spin splittings have had only one test against measurement (Sakano et al., arXiv:1205.3005)."}, "notes": ["The bands, and so the gap, were made self-consistent with spin–orbit coupling, with no atom moved.", "The crystal has an inversion, which with time reversal keeps every level twofold, so no band's spins are split.", "Coordinates of k are in the reciprocal axes of the conventional cell.", "The remaining notes are on the crystal's structure and ground state.", "r²SCAN puts Cu's and Ag's filled d levels too high, so such a compound's gap is typically 0.6 to 1.1 eV too narrow, and can close."], "values": {"r²SCAN_gap_without_the_coupling_eV": 0.92, "r²SCAN_gap_with_the_coupling_eV": 0.9, "valence_top_at": "zone-boundary point k = (0, 0, 1.5)", "conduction_bottom_at": "Γ", "valence_spin_splitting_meV": 0, "valence_spin_splitting_coefficient_α_eV_Å": 0, "conduction_spin_splitting_meV": 0, "conduction_spin_splitting_coefficient_α_eV_Å": 0}, "structure": {"cell": {"a": 7.387, "c": 19.266}, "sites": [["Ag", "9d", 0.5, 0, 0.5], ["Sc", "9e", 0.5, 0, 0], ["Ti", "3a", 0, 0, 0], ["S", "6c", 0, 0, 0.258], ["S", "18h", 0.1595, 0.8405, 0.0722]], "relaxed_in": "r²SCAN", "starting_structure": "a calculated one from the Alexandria database"}, "ground_state": {"method": "r²SCAN", "program": "dft", "energy_above_hull_meV_per_atom": 42, "magnetic_order": "none"}, "notes_on_the_results": {"notes": ["Without the coupling, the conduction edge at Γ has three levels within 147 meV. With it, the second pair of levels there lies 4.9 meV higher than the first, and the third 151 meV higher. The closest fit to one threefold level has a split-off energy of 7.6 meV. That doesn't count as a value, since unrelated levels can fit so small an energy by chance.", "Without the coupling, the valence edge isn't a threefold level that lies clear of the other bands, so it gets no split-off energy."]}, "run_times": {"this_property": ["r²SCAN+SOC single point with band energies (15 atoms, 4×4×4 k-mesh, with a search for the band edges over many further k-points): 16 s on 16 vCPUs (AMD EPYC)."]}}